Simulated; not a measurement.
{"material": "amorphous Ge₂₆Si₇Se₆₇", "family": "chalcogenide glasses", "design": {"Ge": 26, "As": 0, "Sb": 0, "Si": 7, "Ga": 0, "chalcogens": {"Se": 100}}, "nominal_atomic_percent": {"Ge": 26, "Si": 7, "Se": 67.0}, "method": "A learned potential (a NEP fitted to r²SCAN-D3) cooled 16 melts of about 400 atoms from 1400 K at 0.5 K/ps in LAMMPS. The melts were cooled under 0.1 GPa, which was then released. The densities and neighbours are the potential's, at 300 K, over the 16 that stayed amorphous. The mean coordination counts an atom's neighbours, which lie within 1.18 times the sum of the covalent radii. The neighbours are counted in the same way. The rest are means over small cells, which the potential quenched faster. r²SCAN-D3 in the DFT code relaxed the atoms without spin, in a cell whose volume the potential had set, and HSE06 was run on the result. A gap lies between a cell's highest filled and lowest empty levels at Γ. The gap without tail states leaves about four orbitals per hundred atoms out of each band. The formation energy is from the elements' crystals, with no correction. The quench is many orders of magnitude faster than any real melt's, and the glass has no hydrogen or pores, so a deposited film may be denser or lighter. This composition may crystallise or unmix when it is really melted. In tests r²SCAN-D3 lowered the potential's resting cells by 20 to 75 meV/atom, so the potential's structures are approximate.", "check_against_measurements": {"summary": "This method's density was compared with 44 bulk chalcogenide glasses. It was 5% low on average and 12% low at worst, and a change between any two was off by 4.4% (root mean square). Between like glasses of one series it did no better than keeping the volume of an atom constant. The error follows the composition, for a reason that is unchecked. Ge–As–Se glasses with at most 25% Ge and at least 60% Se were 6 to 10% too light and GeS₂ 12%, while selenides with 33 to 40% Ge were within 2%, glasses with Ga within about 3%, and tellurides 0 to 5% too light. The number density is the same quantity over the known mean mass, so it has the same errors. No deposited film was compared, and nor was any gap, formation energy or coordination number.", "properties": {"density": {"bar": "met", "least_change_taken_as_resolved": "13%"}, "number density": {"bar": "met", "least_change_taken_as_resolved": "13%"}}}, "density_g_per_cm3": {"mean": 3.75, "standard_error": 0.022}, "atoms_per_nm3": {"mean": 30.617, "standard_error": 0.176}, "mean_coordination": {"mean": 2.663, "standard_error": 0.002}, "formation_energy_ev_per_atom": {"mean": -0.226, "standard_error": 0.005}, "r2scan_gap_ev": {"mean": 1.023, "standard_error": 0.114}, "r2scan_gap_without_tail_states_ev": {"mean": 1.798, "standard_error": 0.053}, "hse06_gap_ev": {"mean": 1.528, "standard_error": 0.139}, "hse06_gap_without_tail_states_ev": {"mean": 2.376, "standard_error": 0.06}, "each_glass_density_g_per_cm3": [3.691, 3.775, 3.589, 3.866, 3.714, 3.791, 3.793, 3.821, 3.823, 3.831, 3.672, 3.797, 3.85, 3.628, 3.637, 3.721], "neighbours": {"Ge": {"Ge": {"number": 0.035, "distance_angstrom": 2.52}, "Si": {"number": 0.002, "distance_angstrom": 2.586}, "Se": {"number": 3.892, "distance_angstrom": 2.398}}, "Si": {"Ge": {"number": 0.007, "distance_angstrom": 2.586}, "Se": {"number": 3.998, "distance_angstrom": 2.292}}, "Se": {"Ge": {"number": 1.51, "distance_angstrom": 2.398}, "Si": {"number": 0.418, "distance_angstrom": 2.292}, "Se": {"number": 0.104, "distance_angstrom": 2.372}}}, "small_cells": {"asked": 6, "relaxed": 6, "with_hse06": 6, "whose_relaxation_ended_early": 0, "with_crystalline_order": 0}, "run_times": ["a learned potential's quench at 0.5 K/ps in LAMMPS, 4 melts to a run, 4 runs (400 atoms): 5,730 to 5,756 s each on 4 vCPUs (AMD EPYC).", "a learned potential's quench of 6 small cells in LAMMPS (81 atoms): 237 s on 4 vCPUs (Intel Xeon).", "r²SCAN-D3 relaxation, 6 runs (80 to 81 atoms): 68 to 329 s each on 16 vCPUs (AMD EPYC, Intel Xeon).", "r²SCAN-D3 single point, 6 runs (80 to 81 atoms): 10 to 36 s each on 16 vCPUs (AMD EPYC, Intel Xeon).", "HSE06 single point, 6 runs (80 to 81 atoms): 28 to 50 s each on 16 vCPUs (AMD EPYC)."]}